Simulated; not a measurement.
{"title": "Infrared bands before and after a step. Dissociative adsorption, on bare α-Al₂O₃(0001): SiMe₃(NMe₂) dissociates at its bond to NMe₂", "sort": "dissociative adsorption", "process": "Steps of this sort occur in an inhibitor's adsorption for area-selective deposition. These molecules and this surface are one of many combinations that were calculated for comparison, and need not be a working process.", "equation": "SiMe₃(NMe₂) → SiMe₃* + NMe₂*", "notation": "A star marks what is bound to the surface. Me is methyl and NMe₂ is dimethylamido.", "surface": "bare α-Al₂O₃(0001)", "molecules": ["SiMe₃(NMe₂), (dimethylamino)trimethylsilane (DMATMS)"], "series": [{"series": "on several surfaces: SiMe₃(NMe₂) dissociates at its bond to NMe₂", "what_changes": "the surface", "here": "bare α-Al₂O₃(0001)"}, {"series": "on bare α-Al₂O₃(0001): SiMe₃L dissociates at its bond to L", "what_changes": "the ligand L", "here": "NMe₂"}, {"series": "on bare α-Al₂O₃(0001): a precursor of Si dissociates at its bond to NMe₂", "what_changes": "the rest of the precursor", "here": "SiMe₃(NMe₂)"}], "method": {"structures": "The slab was cut from the bulk crystal, with 4 Al–O₃–Al layers, of which the lowest is held. Its back is bare and relaxed. The cell has r²SCAN+rVV10's own lattice constants. A learned potential (or in a few steps a rule) proposed the step's product, and r²SCAN+rVV10 in our DFT code relaxed it and the surface before the step. Lower forms may exist. The periodic cell is 12.58 by 12.58 Å at 120°, with about 10 Å of vacuum along z. For this record each method relaxed all but the 35 held atoms again, in that same cell, by our quasi-Newton optimiser on VASP's forces, to 0.015 eV/Å unless a doubt says otherwise.", "dft": "Plane-wave PAW DFT in VASP 6.6.1, with a cutoff of 520 eV, the Γ point alone, Gaussian smearing of 0.01 eV, a dipole correction, and no spin unless a note says so. A value is r²SCAN+rVV10's unless it names another method.", "vibrations": "Each method's force constants are from central differences of its forces, at ±0.03 Å, or ±0.015 Å for an H on C, N, O, F or another H. Only the atoms whose positions are listed move: the added and the reacting groups, some other groups whose bond to H the step stretches, shortens or turns, and some of the atoms that hold them. The others are held in place, and atoms that a translation of the slab relates share their constants.", "bands": "A band gathers nearby modes with one assignment, and gives their summed intensity and their mean wavenumber, weighted by the intensities of r²SCAN+rVV10's modes. Another method's modes, and those with every moving H replaced by D, are matched by overlap, and left out where that is poor. Modes under 300 cm⁻¹ aren't given, nor the slab's own, nor most that are dark because like groups move out of phase. A band's coupling is the kinetic energy that the held neighbours would have as free masses, as a share of its own. It's stated from 4%, where the band is less sure, and the band is left out from 8%, or from 30% for a ligand's own motion. Some that are given still lie among the slab's own phonons, and would mix with them.", "assignments": "Our code makes the assignments, by each bond's share of the potential energy and the bends' kinetic energies. Shares are rough for bends, and for bonds in a ring or a bridge, so a name with a share under half is unsure too. “On” lists a group's bonded neighbours, and a dash says nothing of a bond's order. Symmetric and antisymmetric compare a bridge's bonds to like atoms, and otherwise the like bonds of the atom that is named first. A skeletal bend changes the directions of the named atom's bonds to heavy atoms. Its share is scaled down above 1100 cm⁻¹, where such motion is mostly recoil. A force constant is the Cartesian one between the bond's two atoms, along the bond, and not a valence one.", "intensities": "An intensity is the usual double-harmonic one, per mole of cells, for only the named directions of the field. The normal one is from the slope of the whole cell's dipole, so it includes the slab's screening, and is that for a field in the vacuum. The in-plane one sums both directions, from PBEsol's Born charges by perturbation theory, with no dipole correction. These are rough on so few k-points, and what their sum misses zero by is taken off the slab's own heavy atoms. ", "anharmonicity": "“With anharmonicity” is an estimate for stretches of H, which takes each bond as a Morse oscillator whose exponent is from DFT's forces at ±0.06 Å, with one exponent for all of a carbon's H. It's rough for hydrogen-bonded groups."}, "known_errors": ["Against 27 measured bands of groups on oxides and nitrides, mostly as powders or films, r²SCAN+rVV10's wavenumbers (with anharmonicity for stretches of H, and otherwise harmonic) are a median 1.5% off, or 27 cm⁻¹, with 11 too high. 25 are within 6%, and the worst is 9% off. Of 24 differences of 20 cm⁻¹ or more between like bands, 19 have the right sign, and their median error is 60%. 2 more measured bands couldn't be matched with a calculated one. 1 hadn't finished, and couldn't turn the verdict. That missed our marks, which were a median of 2.5%, nine in ten within 6%, four signs in five, and differences to 50%.", "Intensities weren't checked on surfaces. In 21 measured bands of 8 small gases, r²SCAN+rVV10's are a median 18% off, and lie between 0.7 and 1.6 times the measured ones, which are themselves unsure by 10 to 20%.", "On 10 structures, letting one more shell of atoms move moved the bands above 1200 cm⁻¹ by a median of under 0.1% (at most 0.9%), and moved or split the lower ones by a median 0.7% (at most 7.4%). The former's intensities of over 10 km/mol changed by a median of under 1% (at most 87%).", "On 10 structures, a cutoff of 800 eV with finer grids (or on a metal a finer k-mesh and semicore shells) moved the bands above 1200 cm⁻¹ by a median 0.4% (at most 0.9%), and moved or split the lower ones by a median 0.2% (at most 2.1%). The former's intensities of over 10 km/mol changed by a median 3% (at most 25%).", "Wavenumbers are unscaled, and are for this one structure at rest, with its periodic images moving in phase. Overtones, Fermi resonances, line widths, temperature, other conformers and sites, and coupling to groups that are held are all left out."], "doubts": ["Some of these results are doubtful; see the notes after them."], "after_the_step": {"moving_atoms": "Al₄SiC₅H₁₅NO", "modes_given": "49 of 81", "bands": [{"assignment": "antisymmetric C–H stretch of CH₃ on Si", "at": "C142 C146 C150", "modes": 3, "harmonic_per_cm": {"r²SCAN+rVV10": 3151, "rev-vdW-DF2": 3066, "PBEsol": 3074}, "range_per_cm": [3144, 3157], "with_anharmonicity_per_cm": 3024, "harmonic_with_D_per_cm": 2329, "normal_intensity_km_per_mol": {"r²SCAN+rVV10": 0.5, "rev-vdW-DF2": 0.3, "PBEsol": 0.1}, "in_plane_intensity_km_per_mol": {"PBEsol": 0.9}, "bond_Å": {"r²SCAN+rVV10": 1.089, "rev-vdW-DF2": 1.097, "PBEsol": 1.099}, "force_constant_eV_per_Å2": 31.2}, {"assignment": "C–H stretch of CH₃ on Si", "at": "C150", "modes": 1, "harmonic_per_cm": {"r²SCAN+rVV10": 3103, "rev-vdW-DF2": 3019, "PBEsol": 3044}, "with_anharmonicity_per_cm": 2977, "harmonic_with_D_per_cm": 2288, "normal_intensity_km_per_mol": {"r²SCAN+rVV10": 0.4, "rev-vdW-DF2": 0.1, "PBEsol": 0.0}, "in_plane_intensity_km_per_mol": {"PBEsol": 1.8}, "bond_Å": {"r²SCAN+rVV10": 1.092, "rev-vdW-DF2": 1.101, "PBEsol": 1.101}, "force_constant_eV_per_Å2": 30.6}, {"assignment": "antisymmetric C–H stretch of CH₃ on Si", "at": "C142 C146", "modes": 2, "harmonic_per_cm": {"r²SCAN+rVV10": 3088, "rev-vdW-DF2": 3002, "PBEsol": 3035}, "range_per_cm": [3086, 3090], "with_anharmonicity_per_cm": 2961, "harmonic_with_D_per_cm": 2283, "normal_intensity_km_per_mol": {"r²SCAN+rVV10": 7.4, "rev-vdW-DF2": 8.0, "PBEsol": 4.2}, "in_plane_intensity_km_per_mol": {"PBEsol": 34}, "bond_Å": {"r²SCAN+rVV10": 1.095, "rev-vdW-DF2": 1.104, "PBEsol": 1.104}, "force_constant_eV_per_Å2": 29.8}, {"assignment": "C–H stretch of CH₃ on N", "at": "C154", "modes": 1, "harmonic_per_cm": {"r²SCAN+rVV10": 3051, "rev-vdW-DF2": 2973, "PBEsol": 2988}, "with_anharmonicity_per_cm": 2921, "harmonic_with_D_per_cm": 2254, "normal_intensity_km_per_mol": {"r²SCAN+rVV10": 7.5, "rev-vdW-DF2": 5.9, "PBEsol": 7.2}, "in_plane_intensity_km_per_mol": {"PBEsol": 13}, "bond_Å": {"r²SCAN+rVV10": 1.095, "rev-vdW-DF2": 1.104, "PBEsol": 1.105}, "force_constant_eV_per_Å2": 28.9}, {"assignment": "antisymmetric C–H stretch of CH₃ on N", "at": "C156", "modes": 1, "harmonic_per_cm": {"r²SCAN+rVV10": 3045, "rev-vdW-DF2": 2969, "PBEsol": 2986}, "with_anharmonicity_per_cm": 2915, "harmonic_with_D_per_cm": 2249, "normal_intensity_km_per_mol": {"r²SCAN+rVV10": 6.4, "rev-vdW-DF2": 4.6, "PBEsol": 3.4}, "in_plane_intensity_km_per_mol": {"PBEsol": 29}, "bond_Å": {"r²SCAN+rVV10": 1.096, "rev-vdW-DF2": 1.104, "PBEsol": 1.105}, "force_constant_eV_per_Å2": 28.8}, {"assignment": "symmetric C–H stretch of CH₃ on Si", "at": "C142 C146 C150", "modes": 3, "harmonic_per_cm": {"r²SCAN+rVV10": 3007, "rev-vdW-DF2": 2929, "PBEsol": 2949}, "range_per_cm": [2999, 3011], "by_field_per_cm": {"normal": 3003, "in_plane": 3009}, "with_anharmonicity_per_cm": 2881, "harmonic_with_D_per_cm": 2162, "normal_intensity_km_per_mol": {"r²SCAN+rVV10": 16, "rev-vdW-DF2": 14, "PBEsol": 11}, "in_plane_intensity_km_per_mol": {"PBEsol": 32}, "bond_Å": {"r²SCAN+rVV10": 1.095, "rev-vdW-DF2": 1.104, "PBEsol": 1.104}, "force_constant_eV_per_Å2": 29.8}, {"assignment": "C–H stretch of CH₃ on N", "at": "C154 C156", "modes": 2, "harmonic_per_cm": {"r²SCAN+rVV10": 2925, "rev-vdW-DF2": 2844, "PBEsol": 2853}, "range_per_cm": [2924, 2928], "with_anharmonicity_per_cm": 2795, "harmonic_with_D_per_cm": 2152, "normal_intensity_km_per_mol": {"r²SCAN+rVV10": 100, "rev-vdW-DF2": 110, "PBEsol": 94}, "in_plane_intensity_km_per_mol": {"PBEsol": 59}, "bond_Å": {"r²SCAN+rVV10": 1.104, "rev-vdW-DF2": 1.113, "PBEsol": 1.115}, "force_constant_eV_per_Å2": 26.5}, {"assignment": "C–H stretch of CH₃ on N", "at": "C154 C156", "modes": 2, "harmonic_per_cm": {"r²SCAN+rVV10": 2861, "rev-vdW-DF2": 2774, "PBEsol": 2812}, "range_per_cm": [2856, 2863], "with_anharmonicity_per_cm": 2731, "harmonic_with_D_per_cm": 2068, "normal_intensity_km_per_mol": {"r²SCAN+rVV10": 2.8, "rev-vdW-DF2": 0.7, "PBEsol": 9.5}, "in_plane_intensity_km_per_mol": {"PBEsol": 470}, "bond_Å": {"r²SCAN+rVV10": 1.109, "rev-vdW-DF2": 1.119, "PBEsol": 1.118}, "force_constant_eV_per_Å2": 25.1}, {"assignment": "antisymmetric deformation of CH₃ on N", "at": "C154 C156", "share_percent": 74, "mixed_with": "antisymmetric deformation of CH₃ on Si (19%)", "modes": 4, "harmonic_per_cm": {"r²SCAN+rVV10": 1477, "rev-vdW-DF2": 1433, "PBEsol": 1413}, "range_per_cm": [1462, 1505], "by_field_per_cm": {"normal": 1503, "in_plane": 1473}, "harmonic_with_D_per_cm": 1064, "normal_intensity_km_per_mol": {"r²SCAN+rVV10": 7.7, "rev-vdW-DF2": 6.5, "PBEsol": 11}, "in_plane_intensity_km_per_mol": {"PBEsol": 31}}, {"assignment": "antisymmetric deformation of CH₃ on Si", "at": "C142 C146 C150", "mixed_with": "antisymmetric deformation of CH₃ on N (12%)", "modes": 6, "harmonic_per_cm": {"r²SCAN+rVV10": 1448, "rev-vdW-DF2": 1407, "PBEsol": 1381}, "range_per_cm": [1416, 1474], "by_field_per_cm": {"normal": 1465, "in_plane": 1433}, "harmonic_with_D_per_cm": 1044, "normal_intensity_km_per_mol": {"r²SCAN+rVV10": 12, "rev-vdW-DF2": 11, "PBEsol": 13}, "in_plane_intensity_km_per_mol": {"PBEsol": 19}}, {"assignment": "umbrella of CH₃ on N", "at": "C154 C156", "modes": 2, "harmonic_per_cm": {"r²SCAN+rVV10": 1434, "rev-vdW-DF2": 1395, "PBEsol": 1371}, "range_per_cm": [1424, 1455], "harmonic_with_D_per_cm": 1071, "normal_intensity_km_per_mol": {"r²SCAN+rVV10": 0.4, "rev-vdW-DF2": 0.4, "PBEsol": 0.5}, "in_plane_intensity_km_per_mol": {"PBEsol": 22}}, {"assignment": "rock of CH₃ on N", "at": "C154 C156", "share_percent": 66, "mixed_with": "antisymmetric deformation of CH₃ on N (16%)", "modes": 1, "harmonic_per_cm": {"r²SCAN+rVV10": 1278, "rev-vdW-DF2": 1240, "PBEsol": 1237}, "normal_intensity_km_per_mol": {"r²SCAN+rVV10": 21, "rev-vdW-DF2": 23, "PBEsol": 28}, "in_plane_intensity_km_per_mol": {"PBEsol": 12}}, {"assignment": "umbrella of CH₃ on Si", "at": "C142 C146 C150", "modes": 3, "harmonic_per_cm": {"r²SCAN+rVV10": 1254, "rev-vdW-DF2": 1223, "PBEsol": 1197}, "range_per_cm": [1245, 1265], "by_field_per_cm": {"normal": 1262, "in_plane": 1252}, "harmonic_with_D_per_cm": 995, "normal_intensity_km_per_mol": {"r²SCAN+rVV10": 19, "rev-vdW-DF2": 14, "PBEsol": 18}, "in_plane_intensity_km_per_mol": {"PBEsol": 170}}, {"assignment": "antisymmetric N–C stretch of CH₃ on N", "at": "C154 C156", "modes": 1, "harmonic_per_cm": {"r²SCAN+rVV10": 1176, "rev-vdW-DF2": 1154, "PBEsol": 1185}, "harmonic_with_D_per_cm": 1173, "normal_intensity_km_per_mol": {"r²SCAN+rVV10": 0.0, "rev-vdW-DF2": 0.0, "PBEsol": 0.7}, "in_plane_intensity_km_per_mol": {"PBEsol": 16}, "bond_Å": {"r²SCAN+rVV10": 1.445, "rev-vdW-DF2": 1.449, "PBEsol": 1.441}, "force_constant_eV_per_Å2": 20.7}, {"assignment": "rock of CH₃ on N", "at": "C154 C156", "modes": 1, "harmonic_per_cm": {"r²SCAN+rVV10": 1156, "rev-vdW-DF2": 1123, "PBEsol": 1109}, "harmonic_with_D_per_cm": 932, "normal_intensity_km_per_mol": {"r²SCAN+rVV10": 4.0, "rev-vdW-DF2": 4.2, "PBEsol": 2.7}, "in_plane_intensity_km_per_mol": {"PBEsol": 1.2}}, {"assignment": "rock of CH₃ on N", "at": "C154 C156", "modes": 2, "harmonic_per_cm": {"r²SCAN+rVV10": 1094, "rev-vdW-DF2": 1063, "PBEsol": 1052}, "range_per_cm": [1089, 1113], "harmonic_with_D_per_cm": 840, "normal_intensity_km_per_mol": {"r²SCAN+rVV10": 0.1, "rev-vdW-DF2": 0.0, "PBEsol": 0.0}, "in_plane_intensity_km_per_mol": {"PBEsol": 1.4}}, {"assignment": "symmetric N–C stretch of CH₃ on N", "at": "C154 C156", "share_percent": 70, "mixed_with": "rock of CH₃ on N (15%)", "modes": 1, "harmonic_per_cm": {"r²SCAN+rVV10": 990, "rev-vdW-DF2": 967, "PBEsol": 987}, "harmonic_with_D_per_cm": 847, "normal_intensity_km_per_mol": {"r²SCAN+rVV10": 41, "rev-vdW-DF2": 37, "PBEsol": 40}, "in_plane_intensity_km_per_mol": {"PBEsol": 17}, "bond_Å": {"r²SCAN+rVV10": 1.445, "rev-vdW-DF2": 1.449, "PBEsol": 1.441}, "force_constant_eV_per_Å2": 20.7}, {"assignment": "rock of CH₃ on Si", "at": "C142 C146 C150", "modes": 3, "harmonic_per_cm": {"r²SCAN+rVV10": 874, "rev-vdW-DF2": 854, "PBEsol": 840}, "range_per_cm": [867, 878], "by_field_per_cm": {"normal": 868, "in_plane": 874}, "harmonic_with_D_per_cm": 738, "normal_intensity_km_per_mol": {"r²SCAN+rVV10": 49, "rev-vdW-DF2": 43, "PBEsol": 50}, "in_plane_intensity_km_per_mol": {"PBEsol": 460}}, {"assignment": "rock of CH₃ on Si", "at": "C142 C146 C150", "share_percent": 52, "mixed_with": "antisymmetric Si–C stretch of CH₃ on Si (27%)", "modes": 2, "harmonic_per_cm": {"r²SCAN+rVV10": 784, "rev-vdW-DF2": 766, "PBEsol": 756}, "range_per_cm": [777, 795], "normal_intensity_km_per_mol": {"r²SCAN+rVV10": 0.8, "rev-vdW-DF2": 0.7, "PBEsol": 0.4}, "in_plane_intensity_km_per_mol": {"PBEsol": 220}}, {"assignment": "rock of CH₃ on Si", "at": "C142 C146 C150", "modes": 1, "harmonic_per_cm": {"r²SCAN+rVV10": 730, "rev-vdW-DF2": 715, "PBEsol": 697}, "harmonic_with_D_per_cm": 545, "normal_intensity_km_per_mol": {"r²SCAN+rVV10": 0.0, "rev-vdW-DF2": 0.0, "PBEsol": 0.0}, "in_plane_intensity_km_per_mol": {"PBEsol": 7.5}}, {"assignment": "Si–O stretch of O on three Al and Si", "at": "O125", "share_percent": 44, "mixed_with": "symmetric Al–O stretch of O on three Al and Si (43%)", "coupling_percent": 5, "modes": 1, "harmonic_per_cm": {"r²SCAN+rVV10": 712, "rev-vdW-DF2": 685, "PBEsol": 685}, "harmonic_with_D_per_cm": 706, "normal_intensity_km_per_mol": {"r²SCAN+rVV10": 150, "rev-vdW-DF2": 110, "PBEsol": 130}, "in_plane_intensity_km_per_mol": {"PBEsol": 83}, "bond_Å": {"r²SCAN+rVV10": 1.769, "rev-vdW-DF2": 1.79, "PBEsol": 1.792}, "force_constant_eV_per_Å2": 9.1}, {"assignment": "antisymmetric Si–C stretch of CH₃ on Si", "at": "C142 C146 C150", "share_percent": 52, "mixed_with": "rock of CH₃ on Si (30%)", "modes": 2, "harmonic_per_cm": {"r²SCAN+rVV10": 683, "rev-vdW-DF2": 666, "PBEsol": 665}, "range_per_cm": [678, 702], "normal_intensity_km_per_mol": {"r²SCAN+rVV10": 9.0, "rev-vdW-DF2": 32, "PBEsol": 20}, "in_plane_intensity_km_per_mol": {"PBEsol": 27}, "bond_Å": {"r²SCAN+rVV10": 1.863, "rev-vdW-DF2": 1.875, "PBEsol": 1.865}, "force_constant_eV_per_Å2": 14.8}, {"assignment": "Al–N stretch of N on Al and two C", "at": "N155", "share_percent": 45, "mixed_with": "motion of the slab's own bonds (19%)", "modes": 1, "harmonic_per_cm": {"r²SCAN+rVV10": 669, "rev-vdW-DF2": 650, "PBEsol": 647}, "harmonic_with_D_per_cm": 634, "normal_intensity_km_per_mol": {"r²SCAN+rVV10": 9.9, "rev-vdW-DF2": 11, "PBEsol": 9.3}, "in_plane_intensity_km_per_mol": {"PBEsol": 45}, "bond_Å": {"r²SCAN+rVV10": 1.817, "rev-vdW-DF2": 1.829, "PBEsol": 1.821}, "force_constant_eV_per_Å2": 16.1}, {"assignment": "symmetric Si–C stretch of CH₃ on Si", "at": "C142 C146 C150", "share_percent": 51, "mixed_with": "Al–O stretch of O on three Al and Si (18%)", "modes": 1, "harmonic_per_cm": {"r²SCAN+rVV10": 659, "rev-vdW-DF2": 641, "PBEsol": 643}, "normal_intensity_km_per_mol": {"r²SCAN+rVV10": 5.1, "rev-vdW-DF2": 2.7, "PBEsol": 3.6}, "in_plane_intensity_km_per_mol": {"PBEsol": 27}, "bond_Å": {"r²SCAN+rVV10": 1.863, "rev-vdW-DF2": 1.875, "PBEsol": 1.865}, "force_constant_eV_per_Å2": 14.8}, {"assignment": "torsion of CH₃ on Si", "at": "C142 C146", "share_percent": 79, "modes": 2, "harmonic_per_cm": {"r²SCAN+rVV10": 316, "rev-vdW-DF2": 299, "PBEsol": 289}, "range_per_cm": [314, 320], "harmonic_with_D_per_cm": 250, "normal_intensity_km_per_mol": {"r²SCAN+rVV10": 0.3, "rev-vdW-DF2": 0.4, "PBEsol": 0.3}, "in_plane_intensity_km_per_mol": {"PBEsol": 3.2}}], "strongest_left_out_for_their_coupling": ["antisymmetric Al–O stretch of O on three Al and Si", "skeletal bend at N on Al and two C", "torsion of CH₃ on N"], "agreement": "rev-vdW-DF2's wavenumbers lie a mean 2.8% below r²SCAN+rVV10's, and it agrees on the order of 59 of 59 pairs of bands 20 to 200 cm⁻¹ apart. PBEsol's wavenumbers lie a mean 3.1% below r²SCAN+rVV10's, and it agrees on the order of 59 of 59 pairs of bands 20 to 200 cm⁻¹ apart.", "positions_Å": "Al104 10.79 2.16 10.22; Al111 8.06 1.61 10.56; O125 9.57 1.02 11.59; Al138 9.87 -0.58 10.78; Al139 8.97 4.21 12.02; Si141 9.64 0.91 13.36; C142 11.04 1.93 14.04; H143 11.20 2.85 13.50; H144 10.80 2.19 15.08; H145 11.95 1.32 14.04; C146 7.96 1.32 14.05; H147 8.08 1.63 15.09; H148 7.34 0.41 14.03; H149 7.44 2.13 13.53; C150 9.97 -0.83 13.94; H151 10.94 -1.22 13.63; H152 9.20 -1.54 13.65; H153 9.97 -0.74 15.04; C154 7.68 4.65 14.47; N155 8.95 4.37 13.83; C156 10.00 5.12 14.47; H157 6.86 4.15 13.95; H158 7.44 5.74 14.47; H159 7.67 4.33 15.52; H160 10.96 4.94 13.97; H161 10.13 4.83 15.53; H162 9.82 6.21 14.45"}, "difference_spectrum": {"about": "r²SCAN+rVV10's harmonic spectrum of the moving groups alone, after the step less before, for a field along the normal, with Gaussian lines 20 cm⁻¹ wide at half height. These are its largest peaks above 1040 cm⁻¹ that come from the bands given, each as the km/mol of one line of the same height. A band that only shifts makes a loss beside a gain, though one of the two can be too low or too weak to be listed. Gases aren't included. Nor are any groups that were held, whose intensities can change by as much or more, as an adsorbate screens or turns them.", "peaks": [{"per_cm": 3090, "gain": 7.4, "mostly": "antisymmetric C–H stretch of CH₃ on Si"}, {"per_cm": 3048, "gain": 13, "mostly": "C–H stretch of CH₃ on N"}, {"per_cm": 3001, "gain": 13, "mostly": "symmetric C–H stretch of CH₃ on Si"}, {"per_cm": 2924, "gain": 100, "mostly": "C–H stretch of CH₃ on N"}, {"per_cm": 2862, "gain": 2.7, "mostly": "C–H stretch of CH₃ on N"}, {"per_cm": 1505, "gain": 7.2, "mostly": "antisymmetric deformation of CH₃ on N"}, {"per_cm": 1474, "gain": 9.8, "mostly": "antisymmetric deformation of CH₃ on Si"}, {"per_cm": 1431, "gain": 2.4, "mostly": "antisymmetric deformation of CH₃ on Si"}, {"per_cm": 1274, "gain": 27, "mostly": "rock of CH₃ on N"}, {"per_cm": 1156, "gain": 4.0, "mostly": "rock of CH₃ on N"}]}, "notes": ["No bands were calculated before the step, where the reacting site has only bare atoms."], "notes_on_the_results": {"doubts": ["In the step, several of the slab's own bonds changed too. The equation doesn't show that."]}, "run_times": ["r²SCAN+rVV10 relaxation in VASP, after a rough warm-up in PBEsol (162 atoms): 2,356 s on 32 vCPUs (AMD EPYC).", "r²SCAN+rVV10 force constants and dipole derivatives by finite differences in VASP, after a rough warm-up in PBEsol, 8 runs (162 atoms): 1,368 to 8,521 s each on 32 vCPUs (AMD EPYC, Intel Xeon).", "rev-vdW-DF2 relaxation in VASP, after a rough warm-up in PBEsol (162 atoms): 1,458 s on 16 vCPUs (AMD EPYC).", "rev-vdW-DF2 force constants and dipole derivatives by finite differences in VASP, after a rough warm-up in PBEsol, 4 runs (162 atoms): 4,695 to 7,761 s each on 16 vCPUs (AMD EPYC).", "PBEsol relaxation in VASP, after a rough warm-up in PBEsol (162 atoms): 689 s on 16 vCPUs (Intel Xeon).", "PBEsol force constants and dipole derivatives by finite differences in VASP, after a rough warm-up in PBEsol, 4 runs (162 atoms): 2,591 to 3,011 s each on 16 vCPUs (AMD EPYC, Intel Xeon).", "PBEsol Born charges by perturbation theory in VASP, after a rough warm-up in PBEsol (162 atoms): 2,335 s on 16 vCPUs (AMD EPYC)."]}